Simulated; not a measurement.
{"formula": "MgNiIn4", "space_group": "I4/mcm", "property": "relaxed structure and formation energy", "method": {"name": "r²SCAN", "program": "dft", "known_error": "On alloys and other crystals with few anions or none in our tests, it missed measured formation enthalpies by 0.05 eV per atom and volumes by 1.5% on average. Its competing phases and elements may have used any of our builds. Put on one zero, their energies agreed within 0.13 meV per atom in nine of ten, but about one magnetic run in fifty ended in another state."}, "notes": ["A learned potential took the relaxation's first steps, and DFT finished it. No distortion of lower symmetry was looked for, except any that an order of spins or orbitals brings, so the crystal may be unstable against one.", "The hull is built from a list of measured and predicted phases of these elements, in the same method. Most of those were relaxed by a learned potential and then loosely by DFT, which in a few left the potential's cell as it was.", "In our tests the cohesive energies of 22 transition metals missed by 0.4 eV per atom on average, and a compound carries its elements' errors in proportion.", "The states at the Fermi level are averaged over about 0.1 eV.", "The formation energy is relative to hcp Mg, ferromagnetic fcc Ni and tetragonal In."], "caution": "Some of these results are doubtful; see the notes after them.", "structure": {"cell": {"a": 6.787, "c": 11.043}, "sites": [["Mg", "4c", 0, 0, 0], ["Ni", "4a", 0, 0, 0.25], ["In", "16l", 0.1591, 0.6591, 0.142]], "relaxed_in": "r²SCAN", "before_relaxation": {"source": "a calculated one from the Alexandria database", "space_group": "I4/mcm", "cell": {"a": 6.924, "c": 10.98}, "sites": [["Mg", "4c", 0, 0, 0], ["Ni", "4a", 0, 0, 0.25], ["In", "16l", 0.1579, 0.6579, 0.1419]]}}, "values": {"formation_energy_eV_per_atom": -0.118, "energy_above_hull_meV_per_atom": 34, "cohesive_energy_eV_per_atom": 2.78, "band_gap_eV": 0.0, "states_at_fermi_level_per_eV_per_atom": 0.39, "unenhanced_sommerfeld_coefficient_mJ_per_K2_per_mol_of_atoms": 0.93, "density_g_per_cm3": 7.08, "volume_Å3_per_atom": 21.2, "magnetic_order": "none", "dimensions_of_bonding": 3, "is_polar": false, "nearest_neighbours_Å": {"Mg–Ni": 2.76, "Ni–In": 2.82}, "neighbours": {"Mg": "2 Ni at 2.76 Å and 8 In at 3.00 Å", "Ni": "2 Mg at 2.76 Å and 8 In at 2.82 Å", "In": "2 Ni at 2.82 Å, 5 In at 2.96 to 3.22 Å and 2 Mg at 3.00 Å"}, "lowest_mixture_of_other_formulas": [{"formula": "Ni3In7", "space_group": "Im-3m", "share_of_atoms": 0.556, "formation_energy_eV_per_atom": -0.183, "structure_is_from": "the Materials Project"}, {"formula": "Mg3In4", "space_group": "Cmmm", "share_of_atoms": 0.278, "formation_energy_eV_per_atom": -0.123, "structure_is_by_analogy": true}, {"formula": "Mg2In5", "space_group": "P4/mbm", "share_of_atoms": 0.167, "formation_energy_eV_per_atom": -0.096, "structure_is_by_analogy": true}], "energy_above_that_mixture_meV_per_atom": 34}, "notes_on_the_results": {"notes": ["Learned potentials relaxed some other structures of this formula and put them higher, and DFT didn't calculate them, so one may still be lower. The nearest is in space group Cmcm, and is estimated to lie about 25 meV per atom higher.", "The relaxed crystal is itself among the listed phases, one from Alexandria.", "No lower state came from starting with parallel or opposed spins."]}, "run_times": {"relaxation_and_ground_state": ["The learned potential PET-OMat, first guess at the structure, which DFT may not use (12 atoms): 9 s on 4 vCPUs (AMD EPYC).", "r²SCAN single point, 7 runs (12 atoms): from 11 s (128 k-points, light settings) to 22 s (128 k-points, spin-polarised, light settings) on 4 vCPUs (AMD EPYC), summing to 2.1 min.", "r²SCAN single point, 4 runs (24 atoms, 64 k-points, spin-polarised, light settings): 10 to 14 s each on 16 vCPUs (AMD EPYC), summing to 48 s.", "r²SCAN relaxation (12 atoms, 144 k-points, 4 steps): 8 s on 16 vCPUs (AMD EPYC).", "r²SCAN single point with band energies (12 atoms, 200 k-points, bands at 90 k-points): 11 s on 16 vCPUs (AMD EPYC).", "Together these used 27 vCPU-minutes."]}}